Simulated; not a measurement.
{"formula": "MnC6H2O4S·2H2O", "space_group": "Pnma", "property": "a calculation that gave no result", "of": {"calculation": "magnetocrystalline anisotropy", "settings": {"functional": "r2SCAN", "self-consistent": false}}, "method": {"name": "magnetocrystalline anisotropy, for the crystal as relaxed in r²SCAN+rVV10", "program": "dft"}, "notes": ["The remaining notes are on the crystal's structure and ground state.", "Without a U, the gap in r²SCAN+rVV10 of a compound with moments on an open d shell can be several times too narrow.", "r²SCAN+rVV10 can choose the wrong magnetic order, or give one to a crystal that really has none."], "structure": {"cell": {"a": 7.032, "b": 17.912, "c": 6.869}, "sites": [["Mn", "4a", 0, 0, 0], ["H", "8d", 0.0907, 0.0644, 0.3641], ["H", "8d", 0.1085, 0.5282, 0.6486], ["H", "8d", 0.2119, 0.6763, 0.8414], ["C", "8d", 0.2125, 0.1034, 0.7088], ["C", "8d", 0.2364, 0.7109, 0.9682], ["C", "8d", 0.2315, 0.1817, 0.6521], ["O", "8d", 0.0179, 0.5584, 0.7236], ["O", "8d", 0.1694, 0.0881, 0.8818], ["O", "8d", 0.2625, 0.5536, 0.0762], ["S", "4c", 0.2033, 0.25, 0.8243]], "relaxed_in": "r²SCAN+rVV10", "starting_structure": "a measured one from the Crystallography Open Database"}, "ground_state": {"method": "r²SCAN+rVV10", "program": "dft", "energy_above_hull_meV_per_atom": 133, "magnetic_order": "antiferromagnetic"}, "notes_on_the_results": {"notes": ["The anisotropy is not settled, since the spins' response to spin–orbit coupling comes out unstable. An unstable response may be the method's fault, or the calculated collinear order may be no minimum."]}, "run_times": {"this_calculation": ["r²SCAN single point with force-theorem magnetic anisotropy, stopped by an error, 3 runs (80 atoms, 12 k-points, spin-polarised): 2.2 to 3.5 min each on 16 vCPUs (AMD EPYC), summing to 8.1 min."]}}